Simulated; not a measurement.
{"formula": "Bi3GaSb2O11", "space_group": "Pc", "property": "spin–orbit splittings at the band edges", "method": {"name": "r²SCAN with spin–orbit coupling", "program": "dft", "known_error": "In our tests on 11 semiconductors with no atom heavier than tellurium, r²SCAN's split-off energies were typically 5% under the measured ones (in Carrier and Wei, arXiv:cond-mat/0403409), while its gaps are usually too narrow, and its spin splittings have had only one test against measurement (Sakano et al., arXiv:1205.3005)."}, "notes": ["The bands, and so the gap, were made self-consistent with spin–orbit coupling, with no atom moved.", "Coordinates of k are in the reciprocal axes of the conventional cell.", "The remaining notes are on the crystal's structure and ground state.", "With spin–orbit coupling a gap in r²SCAN is usually too narrow, so it needn't be nearer the real one than the gap without."], "caution": "The crystal's structure or ground state is in some doubt; see the notes after the results.", "values": {"r²SCAN_gap_without_the_coupling_eV": 3.44, "r²SCAN_gap_with_the_coupling_eV": 3.1, "valence_top_at": "zone-boundary point k = (0.5, 0.5, −1)", "conduction_bottom_at": "near k = (0.46, 0.25, −0.92)", "valence_spin_splitting_meV": 0, "valence_spin_splitting_coefficient_α_eV_Å": "under 0.05", "conduction_spin_splitting_meV": 47, "conduction_spin_splitting_coefficient_α_eV_Å": 0.27}, "structure": {"cell": {"a": 9.49, "b": 9.54, "c": 13.471, "beta": 134.91}, "sites": [["Bi", "2a", 0, 0.012, 0], ["Bi", "2a", 0.0296, 0.3607, 0.6136], ["Bi", "2a", 0.223, 0.0895, 0.857], ["Bi", "2a", 0.4808, 0.4886, 0.4809], ["Bi", "2a", 0.7024, 0.1404, 0.6101], ["Bi", "2a", 1.0013, 0.3987, 0.8577], ["Ga", "2a", 0.1554, 0.2568, 0.2384], ["Ga", "2a", 0.326, 0.2487, 0.5684], ["Sb", "2a", 0.4877, 0.4091, 0.2313], ["Sb", "2a", 0.4867, 0.0919, 0.2308], ["Sb", "2a", 0.644, 0.2511, 0.8855], ["Sb", "2a", 0.8448, 0.2458, 0.238], ["O", "2a", 0.0397, 0.2455, 0.4465], ["O", "2a", 0.2013, 0.3478, 0.8376], ["O", "2a", 0.2712, 0.0917, 0.2256], ["O", "2a", 0.2862, 0.4166, 0.2388], ["O", "2a", 0.3204, 0.036, 0.5694], ["O", "2a", 0.3369, 0.4639, 0.5695], ["O", "2a", 0.3497, 0.2508, 0.0949], ["O", "2a", 0.3484, 0.2568, 0.7274], ["O", "2a", 0.3729, 0.2608, 0.4486], ["O", "2a", 0.6308, 0.2501, 0.0261], ["O", "2a", 0.626, 0.2498, 0.3684], ["O", "2a", 0.6234, 0.2436, 0.7268], ["O", "2a", 0.6549, 0.4606, 0.8913], ["O", "2a", 0.6481, 0.0393, 0.8896], ["O", "2a", 0.6964, 0.4058, 0.2275], ["O", "2a", 0.7005, 0.0883, 0.2324], ["O", "2a", 0.7889, 0.356, 0.6312], ["O", "2a", 0.9368, 0.2401, 0.0249], ["O", "2a", 0.9885, 0.141, 0.6323], ["O", "2a", 0.9857, 0.1533, 0.837], ["O", "2a", 1.0124, 0.1105, 0.2471], ["O", "2a", 1.0001, 0.3906, 0.2459]], "relaxed_in": "r²SCAN", "starting_structure": "a calculated one from the Materials Project"}, "ground_state": {"method": "r²SCAN", "program": "dft", "energy_above_hull_meV_per_atom": 0, "magnetic_order": "none"}, "notes_on_the_results": {"notes": ["Without the coupling, the valence edge at the zone-boundary point k = (0.5, 0.5, −1) has three levels within 101 meV. With it, the second pair of levels there lies 59 meV lower than the first, and the third 104 meV lower. The closest fit to one threefold level has a split-off energy of 21 meV. That doesn't count as a value, since unrelated levels can fit so small an energy by chance.", "Without the coupling, the conduction edge isn't a threefold level that lies clear of the other bands, so it gets no split-off energy.", "Spins at the valence edge: the band's two branches lie within 1 meV of each other. Near the zone-boundary point k = (0.5, 0.5, −1) they have no splitting that is linear in k, or one with a coefficient under 0.05 eV Å. The fit gives about 0.046, which is too small to be resolved here.", "Spins at the conduction edge: the band's two branches lie 47 meV apart. The edge lies 0.169 Å⁻¹ from the zone-boundary point k = (0.5, 0, −1), where time reversal makes them meet, and 12 meV lower than the band there. Near that point they part by 2αk, with a linear coefficient α of 0.27 eV Å roughly along [1 0 0], 0.19 along [0 1 0], and next to nothing at right angles to both. The edge's offset is partly in a direction with less splitting, and parts the levels only as 0.118 Å⁻¹ would at the largest α. The spins circle round the point at right angles to k, in Rashba's pattern. Their component along any one axis makes up at most 55% of their squared length, with each direction of k weighted by its splitting squared. Rashba's pattern makes up 88% of the spins' squared length, with the same weights.", "The remaining notes are on the crystal's structure and ground state.", "The ground state's band edges weren't searched for again with spin–orbit coupling, so its gap with that may be too wide.", "Without spin–orbit coupling, a wide gap in r²SCAN of an oxide of Bi is typically within about 10% of the measured edge of absorption."]}, "run_times": {"this_property": ["r²SCAN+SOC single point with band energies (68 atoms, 16 k-points, with a search for the band edges over many further k-points): 27 min on 16 vCPUs (Intel Xeon)."]}}